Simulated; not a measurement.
{"formula": "DyNiSb", "space_group": "F-43m", "property": "Seebeck coefficient against doping and temperature", "of": {"carriers": "holes"}, "method": {"name": "Boltzmann equation at a constant relaxation time, on HSE06's bands without spin–orbit coupling, as our own script fitted them to its levels and r²SCAN's", "program": "Our DFT code and BoltzTraP2 26.3.1", "known_error": "In our tests on 16 doped crystals with gaps under 1 eV in r²SCAN, it missed 66 measured coefficients by 20 μV/K in the median, and nine in ten by under 70. Those tests were with spin–orbit coupling."}, "notes": ["BoltzTraP2 interpolated the bands from 184 k-points that symmetry leaves distinct, and misses further points near the edges by about 2 meV.", "In an intermetallic compound of a transition metal, HSE06 can make the gap far too wide.", "The undoped values hang on the gap, and the coefficient above all on the assumption that electrons and holes have the same relaxation time. At 300 K they hold only for a perfect crystal, since a real one's defects can outnumber so few carriers.", "Each mass is that of one parabolic band with as many holes and the same conductivity or Seebeck coefficient. Those are of the holes alone, and count the undoped crystal's own among them.", "While one sign of carrier conducts, the coefficient depends on how the relaxation time changes with energy, and not on its length. The second set of values has scattering in proportion to the density of states, which in doped crystals missed measurements by more, nearly always falling short, and sometimes had the wrong sign.", "The highest power factor is sought among the dopings of 10¹⁷ to 10²¹ per cm³ that give the coefficient the carriers' own sign, and leave the Fermi level within 0.5 eV of the gap.", "Doping only moves the Fermi level in the static crystal's bands, which is crude at 10²¹ per cm³. Phonon drag and polarons are left out, and whether the crystal can be so doped or so heated isn't calculated.", "The remaining notes are on the crystal's structure and ground state.", "Dy is calculated as trivalent, with its 4f electrons held in the core, so their moment and levels are left out. Its PAW file is pslibrary's, regenerated with an added f projector that was set by agreement with VASP.", "The ground state's values with spin–orbit coupling are our DFT code's without it, plus the changes that VASP finds in r²SCAN, since our DFT code can't add it with our PAW files that hold 4f electrons in the core."], "caution": "Some of these results are doubtful; see the notes after them.", "values": {"net_doping_per_cm3": [1e+18, 1e+19, 1e+20, 1e+21], "seebeck_coefficient_microvolt_per_K": {"300 K": [445, 251, 91, 23], "600 K": [254, 329, 157, 47], "900 K": [72, 197, 201, 71]}, "seebeck_coefficient_with_scattering_by_density_of_states_microvolt_per_K": {"300 K": [394, 205, 59, 4], "600 K": [371, 285, 110, 11], "900 K": [229, 254, 148, 20]}, "conductivity_over_relaxation_time_1e18_per_ohm_m_s": {"300 K": [0.11, 1.1, 10, 70], "600 K": [0.22, 1.0, 9.4, 68], "900 K": [1.4, 1.7, 8.9, 66]}, "undoped_seebeck_coefficient_microvolt_per_K": {"300 K": 233, "600 K": 100, "900 K": 54}, "undoped_seebeck_coefficient_with_scattering_by_density_of_states_microvolt_per_K": {"300 K": 658, "600 K": 336, "900 K": 223}, "undoped_conductivity_over_relaxation_time_1e18_per_ohm_m_s": {"300 K": 0.00091, "600 K": 0.18, "900 K": 1.3}, "undoped_carriers_of_each_sign_per_cm3": {"300 K": 5400000000000000.0, "600 K": 1.2e+18, "900 K": 9e+18}, "fermi_level_below_the_valence_band_top_eV": {"300 K": [-0.07, 0.0, 0.1, 0.43], "600 K": [-0.17, -0.07, 0.08, 0.42], "900 K": [-0.17, -0.13, 0.04, 0.4]}, "conductivity_mass_in_electron_masses": {"300 K": [0.26, 0.26, 0.28, 0.4], "600 K": [0.28, 0.28, 0.3, 0.41], "900 K": [0.31, 0.31, 0.32, 0.43]}, "seebeck_mass_in_electron_masses": {"300 K": [0.68, 0.69, 0.69, 0.78], "600 K": [0.69, 0.69, 0.7, 0.8], "900 K": [0.71, 0.71, 0.72, 0.81]}, "highest_power_factor_over_relaxation_time_1e10_W_per_m_K2_s": {"300 K": 9.0, "600 K": 23, "900 K": 41}, "doping_at_that_power_factor_per_cm3": {"300 K": 4e+19, "600 K": 1e+20, "900 K": 3e+20}, "seebeck_coefficient_at_that_power_factor_microvolt_per_K": {"300 K": 139, "600 K": 144, "900 K": 138}, "gap_of_these_bands_eV": 0.45}, "structure": {"cell": {"a": 6.309}, "sites": [["Dy", "4a", 0, 0, 0], ["Ni", "4c", 0.25, 0.25, 0.25], ["Sb", "4b", 0.5, 0.5, 0.5]], "relaxed_in": "r²SCAN", "starting_structure": "a measured one from the Crystallography Open Database"}, "ground_state": {"method": "r²SCAN", "program": "our DFT code", "energy_above_hull_meV_per_atom": 0, "magnetic_order_without_4f_moments": "none"}, "notes_on_the_results": {"notes": ["The bands are r²SCAN's, corrected by a fit to HSE06's own levels at 58 k-points. Near the edges the fit misses a point that is left out of it by about 1 meV, on average.", "The bands have a gap of 0.45 eV, against a gap of 0.42 eV in r²SCAN. The 4f electrons of Dy are held in the core. That leaves out their moments, which would scatter the carriers, and their levels, which may lie in the gap and trap them.", "Within 0.3 eV of their top, the valence bands have maxima at Γ (one valley, shared by 3 bands).", "These bands leave out spin–orbit coupling, which our DFT code can't give with the PAW files that we made to hold 4f in the core. It would change the coefficient wherever it splits or moves a band's edge, and may well split the holes', which several bands share. In VASP's r²SCAN, the bands have a gap of 0.40 eV with it, and a gap of 0.42 eV without.", "The undoped crystal's own electrons and holes change the coefficient by 10 μV/K or more up to 10¹⁸ per cm³ at 600 K and up to 10¹⁹ at 900 K, and the second set's often at heavier doping and lower temperature too. Those values hang on the gap, and on giving electrons and holes the same relaxation time.", "The remaining notes are on the crystal's structure and ground state.", "Learned potentials relaxed some other structures of this formula and put them higher, and DFT didn't calculate them, so one may still be lower.", "Without spin–orbit coupling, a narrow gap in r²SCAN of a compound of Sb, Te, Hg or Tl can be too wide as well as too narrow."]}, "run_times": {"this_property": ["Our DFT code, r²SCAN single point with band energies, 5 runs (3 atoms, 7×7×7 k-mesh): from 4 s (bands at 10 k-points) to 17 s (bands at 101 k-points) on 4 vCPUs, summing to 44 s.", "Gaussian-process model of a hybrid's correction to the bands, 3 runs: 1 to 2 s each on 4 vCPUs (Intel Xeon), summing to 5 s.", "Our DFT code, HSE06 single point with band energies, 2 runs (3 atoms, 5×5×5 k-mesh, light settings): 36 s (bands at 20 k-points) and 90 s (bands at 28 k-points) on 16 vCPUs (AMD EPYC).", "BoltzTraP2, band interpolation and Boltzmann transport (3 atoms, 6 bands, 184 irreducible k-points): 17 s on 4 vCPUs (Intel Xeon).", "BoltzTraP2, band interpolation and search for valleys (3 atoms, 6 bands, 184 irreducible k-points): 23 s on 4 vCPUs (Intel Xeon).", "Together these used 40 vCPU-minutes."]}}